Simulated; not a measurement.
{"formula": "YIrBi", "space_group": "P-62m", "property": "electric field gradients and quadrupole couplings", "method": {"name": "r²SCAN", "program": "dft", "known_error": "These runs use's own PAW data, which differ from the ground state's."}, "notes": ["Spin–orbit coupling is left out, which can move the gradients at and beside Ir and Bi. In our tests it moved some heavy elements' by next to nothing, and Bi's in Bi₂Se₃ by over half."], "caution": "Some of these results are doubtful; see the notes after them.", "structure": {"cell": {"a": 7.602, "c": 4.028}, "sites": [["Y", "3f", 0.3983, 0, 0], ["Ir", "1a", 0, 0, 0], ["Ir", "2d", "1/3", "2/3", 0.5], ["Bi", "3g", 0.7329, 0, 0.5]], "relaxed_in": "r²SCAN", "starting_structure": "a calculated one from the Open Quantum Materials Database"}, "values": {"sites": {"Y": {"Vzz_1e21_V_per_m2": -3.58, "asymmetry": 0.75}, "Ir1": {"Vzz_1e21_V_per_m2": 11.2, "asymmetry": 0.0, "isotope": "191Ir", "quadrupole_coupling_size_MHz": 220, "highest_NQR_line_MHz": 110}, "Ir2": {"Vzz_1e21_V_per_m2": 23.9, "asymmetry": 0.0, "isotope": "191Ir", "quadrupole_coupling_size_MHz": 472, "highest_NQR_line_MHz": 236}, "Bi": {"Vzz_1e21_V_per_m2": 17.1, "asymmetry": 0.88, "Vzz_axis": "at right angles to c", "isotope": "209Bi", "quadrupole_coupling_size_MHz": 175, "highest_NQR_line_MHz": 27.2}}}, "ground_state": {"method": "r²SCAN", "program": "dft", "energy_above_hull_meV_per_atom": 112, "magnetic_order": "none"}, "notes_on_the_results": {"notes": ["The gradients are for atoms at rest. Vzz is the tensor's principal value of largest size. A coupling is the size of eQVzz/h, for the isotope's tabulated quadrupole moment Q (Stone, IAEA, INDC(NDS)-0833, 2021, and for Bi arXiv:2503.19488). A site's number counts its element's sites in the structure's order.", "By Löwdin's projections in the DFT code, Bi's p orbital along the axis of Vzz holds 1.09 electrons, and the two across it 1.19 each on average. These counts move charge from anions to cations, so they compare only between sites with like neighbours, and to about 0.03 electron. In our tests an imbalance of under 0.2 electron followed the gradient poorly.", "The gradient at Ir1 and Ir2 is less sure than the known error says.", "At Y, Ir1 and Ir2, a coarser mesh of k-points may change the gradient by up to a quarter, or by 0.04 × 10²¹ V/m² where it is small.", "Where the asymmetry is near 1, Vzz's sign and axis say little."]}, "run_times": {"this_property": ["r²SCAN single point with electric field gradients (9 atoms, 2,420 k-points): 87 s on 4 vCPUs (Intel Xeon).", "r²SCAN single point with electric field gradients on a coarser k-mesh as a check (9 atoms, 1,296 k-points): 2.6 min on 4 vCPUs (Intel Xeon).", "r²SCAN single point (9 atoms, 588 k-points): 71 s on 4 vCPUs (Intel Xeon).", "Together these used 21 vCPU-minutes."]}}